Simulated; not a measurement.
{"formula": "Cr3N2", "space_group": "I4/mmm", "property": "plasma frequency and Fermi velocity", "method": {"name": "r²SCAN", "program": "The DFT code and BoltzTraP2 26.3.1", "known_error": "In our tests on 28 metals, its plasma frequencies missed the measured ones by 13% in the median and were mostly too high, most of all in the magnets Fe and FeSn, at 1.7 and 2.6 times the measured."}, "notes": ["BoltzTraP2 interpolated the bands from 351 irreducible k-points. The sums over the Fermi surface are at 300 K, without spin–orbit coupling. The plasma frequency is Drude's, unscreened. All electrons are taken to have one mean free path λ, which isn't calculated. Correlations that make electrons heavier are left out.", "These are the figures of the magnetic order that is given, and can change much with that order.", "The remaining notes are on the crystal's structure and ground state.", "r²SCAN can give a metal moments that are too large, or that the real one lacks, and can choose the wrong order.", "r²SCAN puts the magnetic metals Cr, Fe and Co too low in energy beside many of their compounds, so this crystal's energy above the hull may be too high."], "structure": {"cell": {"a": 2.926, "c": 11.628}, "sites": [["Cr", "2a", 0, 0, 0], ["Cr", "4e", 0, 0, 0.3431], ["N", "4e", 0, 0, 0.1688]], "relaxed_in": "r²SCAN", "starting_structure": "a calculated one from the Alexandria database"}, "values": {"plasma_frequency_eV": 2.13, "rms_fermi_velocity_1e5_m_per_s": 4.23, "resistivity_times_mean_free_path_1e-16_ohm_m2": 49.1, "lowest_plasma_frequency_eV": 1.21, "highest_plasma_frequency_eV": 2.47, "resistivity_times_mean_free_path_along_best_axis_1e-16_ohm_m2": 37.0, "resistivity_times_mean_free_path_along_worst_axis_1e-16_ohm_m2": 141, "spin_polarisation_of_current_percent": -49}, "ground_state": {"method": "r²SCAN", "program": "dft", "energy_above_hull_meV_per_atom": 83, "magnetic_order": "ferrimagnetic"}, "notes_on_the_results": {"notes": ["The plasma frequency is 2.47 eV in the ab plane and 1.21 along c, with a root mean square of 2.13.", "The resistivity times λ is 37.0 × 10⁻¹⁶ Ω m² in the ab plane and 141 along c, with a harmonic mean of 49.1.", "The mean plasma frequency is 1.08 eV for the majority spin and 1.84 eV for the minority spin, which add in squares. In these sums the two spins have 0.03 and 0.07 states per eV and atom, with root-mean-square velocities of 3.73 and 4.45 × 10⁵ m/s. With one relaxation time, the current's spin polarisation is 49%, in favour of the minority spin."]}, "run_times": {"this_property": ["r²SCAN single point with band energies (5 atoms, 1,728 k-points, bands at 157 k-points, spin-polarised): 20 s on 4 vCPUs (AMD EPYC).", "r²SCAN single point with band energies, 2 runs (5 atoms, 1,728 k-points, spin-polarised): 9 s (bands at 351 k-points) and 9 s (bands at 320 k-points) on 16 vCPUs (AMD EPYC).", "BoltzTraP2, band interpolation and Boltzmann transport, 2 runs (5 atoms, 8 bands): 6 s (157 irreducible k-points) and 13 s (351 irreducible k-points) on 4 vCPUs (AMD EPYC).", "Together these used 7.4 vCPU-minutes."]}}